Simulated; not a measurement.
{"formula": "Zn3FeCr8S16", "space_group": "R3m", "property": "band gap", "method": {"name": "HSE06, without phonons or spin–orbit coupling", "program": "dft", "known_error": "In our tests on 44 magnetic insulators of 3d metals, HSE06 missed the measured gap, mostly an edge of absorption, by 0.7 eV on average, and was usually too wide."}, "notes": ["Whether the gap is direct is left open, since the calculated cell is nearly 2 copies of a smaller one, whose bands it folds together.", "HSE06 can open a false gap in a magnetic chalcogenide, pnictide or intermetallic compound of V, Cr, Fe, Co or Ni that is really a metal, or make a real gap far too wide: in one of our tests three times the measured one.", "The remaining notes are on the crystal's structure and ground state.", "r²SCAN's large moments can open a gap in a chalcogenide or pnictide of Fe, Co or Ni that is really a metal, as FeSe is, though a real gap may also be over twice as wide.", "r²SCAN can choose the wrong magnetic order, or give one to a crystal that really has none."], "caution": "The crystal's structure or ground state is in some doubt; see the notes after the results.", "values": {"band_gap_eV": 1.92, "gap_type": null, "least_direct_gap_eV": null}, "structure": {"cell": {"a": 7.061, "c": 34.628}, "sites": [["Zn", "3a", 0, 0, 0], ["Zn", "3a", 0, 0, 0.1253], ["Zn", "3a", 0, 0, 0.5002], ["Fe", "3a", 0, 0, 0.6249], ["Cr", "3a", 0, 0, 0.3125], ["Cr", "3a", 0, 0, 0.8125], ["Cr", "9b", 0.167, 0.833, 0.3959], ["Cr", "9b", 0.167, 0.833, 0.8961], ["S", "3a", 0, 0, 0.1924], ["S", "3a", 0, 0, 0.4331], ["S", "3a", 0, 0, 0.6915], ["S", "3a", 0, 0, 0.9328], ["S", "9b", 0.1544, 0.8456, 0.7693], ["S", "9b", 0.1547, 0.8453, 0.2695], ["S", "9b", 0.1791, 0.8209, 0.0224], ["S", "9b", 0.1796, 0.8204, 0.5226]], "relaxed_in": "r²SCAN", "starting_structure": "a calculated one from the Materials Project"}, "ground_state": {"method": "r²SCAN", "program": "dft", "energy_above_hull_meV_per_atom": 0, "band_gap_eV": 0.55, "magnetic_order": "ferrimagnetic"}, "notes_on_the_results": {"notes": ["The remaining notes are on the crystal's structure and ground state.", "In its magnetic order, a distortion strains the crystal by up to 0.3% and shifts atoms by up to 0.02 Å, which is averaged out in the structure that is given."]}, "run_times": {"this_property": ["HSE06 single point with band energies (28 atoms, 18 k-points, bands at 6 k-points, spin-polarised): 4.0 min on 16 vCPUs (AMD EPYC)."]}}